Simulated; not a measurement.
{"formula": "NpHfSe4", "space_group": "Imma", "property": "Mössbauer parameters", "of": {"nucleus": "237Np"}, "method": {"name": "r²SCAN+rVV10", "program": "dft", "known_error": "In our tests its isomer shifts missed 6 measured ones by 6 mm/s on average, of a range of 92."}, "notes": ["The parameters are for atoms at rest. They are calculated with harder PAW data than usual. Velocities are for the γ ray of 59.54 keV. The coupling is eQVzz, for the ground level's tabulated quadrupole moment Q of +3886 mb (Stone, IAEA, INDC(NDS)-0833, 2021).", "The isomer shift is against NpAl₂, from the density at the nucleus by a straight line that is fitted to the measured shifts of 6 sites. So few sites, of which only one is in a metal, make the known error itself unsure. The one of Np(VI) was missed by 16 mm/s when it was left out of the fit. We haven't compared this nucleus's calculated couplings with measured ones.", "Spin–orbit coupling is left out, which can move the gradients at and beside Np and Hf. In our tests it moved some heavy elements' by next to nothing, and Bi's in Bi₂Se₃ by over half.", "The gradients are those of the magnetic state, whose order, uneven filling of the orbitals or slight distortion can give a site a gradient or an asymmetry that the structure's symmetry forbids.", "The remaining notes are on the crystal's structure and ground state.", "A partly filled 5f shell has several states in r²SCAN, and a calculation can end in one that is up to 0.1 eV per atom above the lowest, with another gap and another ranking of the magnetic orders.", "The ground state's moments on neptunium are the spins alone, without the orbital moments that spin–orbit coupling brings. The real moments on neptunium, and their order, may be quite different, or they may vanish.", "r²SCAN puts the filled 5f levels of neptunium too high and the empty ones too low, so the real gap may be much wider than r²SCAN's.", "With spin–orbit coupling a gap in r²SCAN+rVV10 is usually too narrow, so it needn't be nearer the real one than the gap without.", "r²SCAN+rVV10 can choose the wrong magnetic order, or give one to a crystal that really has none."], "caution": "The crystal's structure or ground state is in some doubt; see the notes after the results.", "values": {"sites": {"Np": {"isomer_shift_mm_per_s": 0, "quadrupole_coupling_mm_per_s": null}}}, "structure": {"cell": {"a": 7.57, "b": 8.287, "c": 11.067}, "sites": [["Np", "4a", 0, 0, 0], ["Hf", "4c", 0.25, 0.25, 0.25], ["Se", "8h", 0, 0.0213, 0.2542], ["Se", "8i", 0.2536, 0.25, 0.0088]], "relaxed_in": "r²SCAN+rVV10", "starting_structure": "a calculated one from the Alexandria database"}, "ground_state": {"method": "r²SCAN+rVV10", "program": "dft", "energy_above_hull_meV_per_atom": 73, "magnetic_order": "antiferromagnetic"}, "notes_on_the_results": {"notes": ["At Np the calculation gives a quadrupole coupling eQVzz of −27.34 mm/s, from Vzz = −14.0 at 58° to its shortest bond (to Se) and η = 0.11, with Vzz in 10²¹ V/m².", "No quadrupole coupling is given as a value, since the f shell may be partly filled, and this calculation can't be relied on for which of its orbitals are filled.", "No hyperfine field is given, since at Np it usually comes mostly from the 5f electrons' orbital moment, which needs spin–orbit coupling.", "The remaining notes are on the crystal's structure and ground state.", "The ground state's band edges weren't searched for again with spin–orbit coupling, so its gap with that may be too wide."]}, "run_times": {"this_property": ["r²SCAN+rVV10 single point with electric field gradients, with its SCF unconverged (24 atoms, 64 k-points, spin-polarised, 800 eV cutoff): 74 min on 16 vCPUs (Intel Xeon).", "r²SCAN+rVV10 single point with electric field gradients (24 atoms, 64 k-points, spin-polarised, 800 eV cutoff): 45 min on 32 vCPUs (Intel Xeon).", "Together these used 43 vCPU-hours."]}}